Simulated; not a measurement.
{"formula": "Rb2CuCoCl6", "space_group": "C2/m", "property": "effective masses", "method": {"name": "r²SCAN+U without spin–orbit coupling or phonons, as the bare bands' conductivity masses, averaged over each edge's carriers at 300 K", "program": "The DFT code and BoltzTraP2 26.3.1", "known_error": "We have no test on magnets, whose masses depend strongly on the functional and the U."}, "notes": ["A carrier's mass is the harmonic mean over directions.", "The distance to the next band is the least at one k-point, among the states within 0.1 eV of the edge.", "A density-of-states mass is that of one band with both spins which would hold as many carriers.", "The moments are held in their order, which a real crystal may have lost at 300 K. Another order, even of nearly the same energy, can halve or double a heavy mass.", "These masses can depend strongly on the U, and with the same U two codes differed by a quarter in one of our tests. Real carriers in such a crystal may hop as small polarons, which are left out.", "Coordinates of k are in the reciprocal axes of the conventional cell.", "The remaining notes are on the crystal's structure and ground state.", "r²SCAN binds monovalent Cu in halides too weakly against divalent Cu and the metal, by 0.3 to 0.5 eV for each Cu atom in our tests against measurement. So it makes the real CuCl, CuBr and CuI unstable, and halides with less Cu too stable.", "r²SCAN+U can choose the wrong magnetic order, or give one to a crystal that really has none.", "With a U, an order of the d orbitals can distort a crystal far more than it really does."], "caution": "Some of these results are doubtful; see the notes after them.", "structure": {"cell": {"a": 12.405, "b": 6.86, "c": 6.837, "beta": 123.25}, "sites": [["Rb", "4i", 0.25, 0, 0.7499], ["Cu", "2a", 0, 0, 0], ["Co", "2d", 0, 0.5, 0.5], ["Cl", "4i", 0.2767, 0, 0.2764], ["Cl", "8j", 0.0008, 0.2376, 0.7622]], "relaxed_in": "r²SCAN+U (U = 2.3 eV on Co)", "starting_structure": "a calculated one from the Alexandria database"}, "values": {"electron_mass_mₑ": 2.1, "electron_masses_by_direction_mₑ": {"along c": 1.4, "along b": 1.7, "normal to the bc plane": 7.2}, "electron_density_of_states_mass_mₑ": 5.6, "effective_density_of_conduction_states_at_300_K_per_cm3": 3.3e+20, "conduction_bottom_at": "near k = (0.52, 0, −0.49)", "distance_to_the_next_conduction_band_of_its_spin_eV": 3.81, "distance_to_the_conduction_bottom_of_the_other_spin_eV": 1.68, "hole_mass_mₑ": 1.0, "hole_masses_by_direction_mₑ": {"normal to the bc plane": 0.49, "along c": 2.2, "along b": 2.4}, "hole_density_of_states_mass_mₑ": 1.3, "effective_density_of_valence_states_at_300_K_per_cm3": 3.7e+19, "valence_top_at": "Γ", "distance_to_the_next_valence_band_of_its_spin_eV": 0.45, "distance_to_the_valence_top_of_the_other_spin_eV": 0.38}, "ground_state": {"method": "r²SCAN+U", "program": "dft", "energy_above_hull_meV_per_atom": 19, "magnetic_order": "ferrimagnetic", "kind_of_order_is_decided_in_this_method": false}, "notes_on_the_results": {"notes": ["The conduction band comes within 0.02 eV of its bottom at the zone-boundary point k = (1, 0, −0.5) too.", "HSE06 puts the conduction bottom near k = (0.6, 0.48, −0.49), so the electrons' masses may differ from these.", "The gap of these bands, 0.72 eV, is well under HSE06's, 2.21, but HSE06 can overstate the gaps of such compounds, so either may be the nearer.", "The remaining notes are on the crystal's structure and ground state.", "The crystal's structure is within 0.1 Å of space group I4/mmm.", "The crystal's relaxation began in space group I4/mmm with 10 atoms in the primitive cell, and didn't keep that symmetry.", "The magnetic order is undecided, since the lowest states are too close to rank with confidence.", "The gap depends on the order: in r²SCAN+U and on the same k-points, another state, with opposed spins and no net moment, has a gap that is 0.29 eV wider.", "The crystal has moments on Cu, which has no U, and in our tests on such compounds the gap in r²SCAN+U was typically a third of HSE06's."]}, "run_times": {"this_property": ["r²SCAN+U single point with band energies, 6 runs (10 atoms, 200 k-points, spin-polarised): from 20 s (bands at 1 k-point) to 55 s (bands at 320 k-points) on 16 vCPUs (Intel Xeon), summing to 3.4 min.", "BoltzTraP2, band interpolation and Boltzmann transport (10 atoms, 3 bands, 587 irreducible k-points): 5 s on 4 vCPUs (Intel Xeon).", "Together these used 55 vCPU-minutes."]}}